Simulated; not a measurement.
{"formula": "RbGdS2", "space_group": "R-3m", "property": "orbital make-up of the electronic states", "method": {"name": "r²SCAN+rVV10, with Löwdin's projections of the states", "program": "our DFT code", "known_error": "In our tests on 61 crystals, our DFT code and VASP agreed within 0.05 eV on a centre and 1 point on a share nine times in ten, but another choice of orbitals often changes a share by 10 to 60% of itself, and typically moves a centre by 0.1 eV, or by 0.3 for an early metal's d and 0.7 for a metal's p."}, "notes": ["Our DFT code projects the states on free atoms' orbitals, made orthogonal by Löwdin's method, and our own script averages over energy, so counts and shares are approximate.", "A shell's centre is the mean energy of the middle 80% of its filled states, over all its element's atoms, and its marks are the means around their 10% and 90% points. Its count includes its share of the bonds, so a formally empty shell has one too.", "r²SCAN puts Gd's filled 4f states about 3 eV too high, and its empty ones too low.", "Energies are from the valence-band top, and states are counted down to −12 eV, or −17 for Rb 4p, Gd 5d and S 3p. A shell may have gaps between its marks, so its centre is a mean and needn't be a level. Weight in a distant band can pull a mark far out, and the centre too.", "The shares of the highest filled and the lowest empty state are means over any states that are degenerate with them. Those within 0.3 eV can differ, since a flatter band nearby can outweigh that state.", "The rest of the states lies in shells that aren't named, such as most elements' outer s, or in no orbital, as between the atoms. Most metals' empty p shells aren't projected on, so their neighbours' counts and shares take in part of that weight.", "The d shell of Gd is wide enough to take in part of the neighbours' states, so its weight in the filled states can be too high.", "These states are calculated without spin–orbit coupling, which would split Gd 4f and Rb 4p.", "The remaining notes are on the crystal's structure and ground state.", "The gap in r²SCAN+rVV10 is typically 20 to 30% too narrow, by our tests.", "r²SCAN+rVV10 can choose the wrong magnetic order, or give one to a crystal that really has none."], "values": {"filled_shells": {"Rb 4p": {"electrons_per_atom": 6.0, "centre_eV": -10.05, "lower_mark_eV": -10.7, "upper_mark_eV": -9.8}, "Gd 5d": {"electrons_per_atom": 1.8, "centre_eV": null, "lower_mark_eV": null, "upper_mark_eV": -1.0}, "Gd 4f": {"electrons_per_atom": 7.1, "centre_eV": -3.75, "lower_mark_eV": -3.8, "upper_mark_eV": -3.7}, "S 3p": {"electrons_per_atom": 4.9, "centre_eV": -1.33, "lower_mark_eV": -2.4, "upper_mark_eV": -0.4}}, "shares_within_0.3_eV_of_the_valence_band_top_percent": {"S 3p": 92, "Gd 4f": 3, "Gd 5d": 2, "the rest": 3}, "shares_within_0.3_eV_of_the_conduction_band_bottom_percent": {"Gd 5d": 65, "Gd 4f": 9, "S 3p": 7, "the rest": 19}, "shares_of_the_highest_filled_state_percent": {"S 3p": 94, "Gd 4f": 5, "the rest": 1}, "shares_of_the_lowest_empty_state_percent": {"Gd 5d": 72, "S 3p": 6, "the rest": 22}}, "structure": {"cell": {"a": 4.091, "c": 22.829}, "sites": [["Rb", "3a", 0, 0, 0], ["Gd", "3b", 0, 0, 0.5], ["S", "6c", 0, 0, 0.2318]], "relaxed_in": "r²SCAN+rVV10", "starting_structure": "a measured one from the Crystallography Open Database"}, "ground_state": {"method": "r²SCAN+rVV10", "program": "our DFT code", "energy_above_hull_meV_per_atom": 0, "magnetic_order": "antiferromagnetic"}, "notes_on_the_results": {"notes": ["Part of Gd 5d lies far down, among the s bands, which pull its lower mark down to −11.1 eV, and can pull its centre too, which comes out at −2.77 eV, so neither is given as a value.", "The highest energy at which Rb 4p holds most of the states is −9.51 eV, and the next band begins 5.70 eV above that."]}, "run_times": {"this_property": ["Our DFT code, r²SCAN+rVV10 single point with density of states (8 atoms, 196 k-points, 1,568-point k-mesh for the density of states, spin-polarised): 61 s on 16 vCPUs (AMD EPYC)."]}}